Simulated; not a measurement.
{"material": "amorphous La₀.₇B₀.₃O₁.₅ on GaAs", "family": "amorphous insulators on silicon, germanium and other cubic channels", "design": {"channel": "GaAs", "host": "La", "guest": "B", "share": 0.3, "nitrogen": 0}, "what": "one periodic stack of amorphous La₀.₇B₀.₃O₁.₅ and GaAs(001), with two interfaces", "formula": "Ga48La35As40B15O87", "method": "A stack is periodic, with two abrupt interfaces on GaAs(001), and has no native oxide, interlayer, hydrogen or fixed charge. Both of the channel's faces end in Ga. The insulator has just enough extra anions to take the electrons of the faces' cut bonds. The insulator was melted and quenched between the faces by the learned potential PET-MAD, with every mass set to 25 u, under restraints that keep the channel whole, its back bonds free of anions, the anions apart and the film unpolarised. Then r²SCAN relaxed it for up to about eight steps at one k-point, with the channel's inner planes held, and lined up the two sides by the potentials at their atoms. The insulator's edges are medians over 6 cells of the glass alone, which PET-MAD quenched and r²SCAN relaxed. They are from PBE0 with 1/ε∞ of exact exchange, in one snapshot of PET-MAD's zero-point and 300 K vibrations. The channel's edges are HSE06's at r²SCAN's lattice, with the valence edge raised as spin–orbit coupling raises r²SCAN's. The code is our DFT code, but for the channel's lattice and spin–orbit shift and the glass's ε∞, which are VASP's.", "check_against_measurements": {"summary": "This method failed its check, against internal photoemission from one group on 12 channels and photoemission from seven groups on silicon. Between channels, a change in the insulator's conduction edge over the channel's valence edge was 0.68 eV off (root mean square), where 0.5 was allowed and predicting no change gives 0.70. A change of insulator was 0.69 eV off for electrons, against 0.64, and 0.87 for holes, against 0.92. Without silica, both were about twice as far off as predicting no change. Against internal photoemission, the conduction edges of insulators other than silica lay 0.5 eV too low on silicon, on average, and 0.5 eV too high on germanium. Barriers for holes were 0.7 eV too high on average, and Al₂O₃'s and HfO₂'s on silicon 0.9 to 2.3 eV too high. Nine of the alloy channels weren't compared, SiGe among them. The channel's gap, which the barrier for electrons subtracts, is unchecked, as are the density, the permittivity and the bonds.", "properties": {}}, "caveats": ["The potential feels no long-range field, and it sets where the ions near the interface end up, and so the interface's dipole. Melting eight pairs again in r²SCAN moved their mean barriers by up to 0.7 eV, and the standard errors leave that out.", "A stack has a gap if r²SCAN gives it over 0.3 eV at its one k-point. The others are averaged in, and the mean is unsound if they are the majority.", "By our own rule, a cell is partly crystallised if its cations' strongest Bragg peak is over half a perfect crystal's. Glassy ones have 0.15 to 0.4 of it, and some lie between.", "The hybrid's gaps of these glasses can miss those of real films by about 2 eV either way. Silica's is 9.9 eV against a measured 8.9 (Afanas'ev and Stesmans, 2000)."], "against_photoemission": "This very pair wasn't compared. In the check's AlLaO₃ on GaAs, the insulator's conduction edge over the channel's valence edge is 0.48 eV above one group's measured value, and the barrier for holes is 0.13 eV below what follows from that group's gap of the insulator. This design may miss by another amount.", "this_stack": {"electron_barrier_ev": 2.253, "hole_barrier_ev": 2.517, "r2scan_gap_at_one_k_point_ev": 1.929}, "mean_of_all_stacks": {"electron_barrier_ev": 2.252, "hole_barrier_ev": 2.517, "percent_with_a_gap": 100.0}, "partly_crystallised": false, "strongest_bragg_peak_of_the_cations": 0.229, "mean_atom_of_the_channel_faces": {"bonds_to_insulator_anions": 2.0, "bonds_to_insulator_cations": 0.0, "bonds_along_the_face": 0.0, "share_with_under_four_bonds": 0.0}, "largest_force_left_ev_angstrom": 0.093, "quench_ps": 13.8, "structure_from_learned_potential": {"lattice_angstrom": [[11.336, 0.0, 0.0], [0.0, 11.336, 0.0], [0.0, 0.0, 32.093]], "sites_fractional": [["Ga", 0.9932, 0.9794, 0.4384], ["Ga", 0.2642, 0.2626, 0.4351], ["Ga", 0.9927, 0.4634, 0.4382], ["Ga", 0.277, 0.7825, 0.4481], ["Ga", 0.4925, 0.9872, 0.4467], ["Ga", 0.7765, 0.2587, 0.4435], ["Ga", 0.4778, 0.475, 0.4436], ["Ga", 0.7851, 0.7645, 0.4435], ["As", 0.1276, 0.368, 0.392], ["As", 0.3827, 0.1187, 0.3982], ["As", 0.1353, 0.8709, 0.3981], ["As", 0.3712, 0.6248, 0.4014], ["As", 0.6289, 0.3722, 0.4023], ["As", 0.8786, 0.1213, 0.3973], ["As", 0.6314, 0.8722, 0.4031], ["As", 0.885, 0.6208, 0.398], ["Ga", 0.9982, 0.2444, 0.3513], ["Ga", 0.2519, 0.0016, 0.3531], ["Ga", 0.0041, 0.7479, 0.3532], ["Ga", 0.2515, 0.5057, 0.3527], ["Ga", 0.504, 0.2501, 0.3544], ["Ga", 0.7481, 0.9987, 0.3543], ["Ga", 0.501, 0.7482, 0.3559], ["Ga", 0.7497, 0.5017, 0.3548], ["As", 0.125, 0.125, 0.3091], ["As", 0.375, 0.375, 0.3091], ["As", 0.125, 0.625, 0.3091], ["As", 0.375, 0.875, 0.3091], ["As", 0.625, 0.125, 0.3091], ["As", 0.875, 0.375, 0.3091], ["As", 0.625, 0.625, 0.3091], ["As", 0.875, 0.875, 0.3091], ["Ga", 0.0, 0.0, 0.2649], ["Ga", 0.25, 0.25, 0.2649], ["Ga", 0.0, 0.5, 0.2649], ["Ga", 0.25, 0.75, 0.2649], ["Ga", 0.5, 0.0, 0.2649], ["Ga", 0.75, 0.25, 0.2649], ["Ga", 0.5, 0.5, 0.2649], ["Ga", 0.75, 0.75, 0.2649], ["As", 0.125, 0.375, 0.2208], ["As", 0.375, 0.125, 0.2208], ["As", 0.125, 0.875, 0.2208], ["As", 0.375, 0.625, 0.2208], ["As", 0.625, 0.375, 0.2208], ["As", 0.875, 0.125, 0.2208], ["As", 0.625, 0.875, 0.2208], ["As", 0.875, 0.625, 0.2208], ["Ga", 0.0, 0.25, 0.1766], ["Ga", 0.25, 0.0, 0.1766], ["Ga", 0.0, 0.75, 0.1766], ["Ga", 0.25, 0.5, 0.1766], ["Ga", 0.5, 0.25, 0.1766], ["Ga", 0.75, 0.0, 0.1766], ["Ga", 0.5, 0.75, 0.1766], ["Ga", 0.75, 0.5, 0.1766], ["As", 0.125, 0.125, 0.1325], ["As", 0.375, 0.375, 0.1325], ["As", 0.125, 0.625, 0.1325], ["As", 0.375, 0.875, 0.1325], ["As", 0.625, 0.125, 0.1325], ["As", 0.875, 0.375, 0.1325], ["As", 0.625, 0.625, 0.1325], ["As", 0.875, 0.875, 0.1325], ["Ga", 0.9955, 0.0019, 0.0869], ["Ga", 0.2505, 0.2521, 0.0873], ["Ga", 0.004, 0.4924, 0.0876], ["Ga", 0.2535, 0.7508, 0.0895], ["Ga", 0.4995, 0.999, 0.0893], ["Ga", 0.7544, 0.2511, 0.0843], ["Ga", 0.5024, 0.4971, 0.087], ["Ga", 0.7498, 0.753, 0.0886], ["As", 0.1284, 0.3706, 0.039], ["As", 0.3797, 0.1251, 0.0444], ["As", 0.1296, 0.8752, 0.0459], ["As", 0.3811, 0.6318, 0.0444], ["As", 0.6256, 0.3775, 0.0378], ["As", 0.8799, 0.1248, 0.0365], ["As", 0.6264, 0.8829, 0.0441], ["As", 0.8735, 0.6202, 0.0465], ["Ga", 0.0328, 0.2187, 0.9899], ["Ga", 0.2384, 0.0152, 0.0028], ["Ga", 0.0227, 0.7243, 0.008], ["Ga", 0.2486, 0.5194, 0.0014], ["Ga", 0.5141, 0.2279, 0.9966], ["Ga", 0.723, 0.0221, 0.9956], ["Ga", 0.5206, 0.7432, 0.0007], ["Ga", 0.733, 0.532, 0.997], ["La", 0.3824, 0.2136, 0.5327], ["La", 0.7871, 0.7472, 0.9247], ["La", 0.8036, 0.4669, 0.7782], ["O", 0.4298, 0.4378, 0.7388], ["La", 0.0008, 0.6867, 0.7229], ["O", 0.1825, 0.9887, 0.6727], ["O", 0.6703, 0.5568, 0.6235], ["O", 0.621, 0.8861, 0.6231], ["O", 0.8878, 0.3619, 0.4657], ["La", 0.5627, 0.2795, 0.7066], ["O", 0.1706, 0.6053, 0.7602], ["O", 0.935, 0.1042, 0.7089], ["O", 0.8665, 0.0118, 0.6153], ["O", 0.1983, 0.2006, 0.4838], ["O", 0.4265, 0.6883, 0.644], ["O", 0.6889, 0.0456, 0.5454], ["O", 0.2244, 0.8557, 0.6172], ["O", 0.4026, 0.201, 0.8464], ["O", 0.9928, 0.2903, 0.9412], ["O", 0.559, 0.2277, 0.7728], ["O", 0.482, 0.5589, 0.4926], ["B", 0.4148, 0.3929, 0.9363], ["La", 0.7648, 0.0917, 0.7658], ["La", 0.055, 0.1221, 0.6278], ["O", 0.0601, 0.8185, 0.6609], ["B", 0.6193, 0.8281, 0.5851], ["O", 0.8377, 0.2671, 0.7899], ["La", 0.8398, 0.8058, 0.6329], ["O", 0.6289, 0.6446, 0.976], ["O", 0.13, 0.6184, 0.9791], ["La", 0.6747, 0.102, 0.6199], ["La", 0.286, 0.7657, 0.7765], ["O", 0.9317, 0.4356, 0.8606], ["O", 0.2934, 0.381, 0.5571], ["O", 0.2999, 0.9451, 0.9536], ["O", 0.8154, 0.5144, 0.9465], ["O", 0.4785, 0.5437, 0.5929], ["O", 0.9882, 0.1745, 0.5622], ["O", 0.7268, 0.7895, 0.5699], ["O", 0.3441, 0.4775, 0.9545], ["O", 0.7908, 0.757, 0.7049], ["O", 0.6408, 0.4532, 0.8243], ["O", 0.4485, 0.9711, 0.9034], ["O", 0.6887, 0.455, 0.7157], ["O", 0.9636, 0.4708, 0.7248], ["La", 0.4393, 0.0716, 0.7953], ["B", 0.1648, 0.0916, 0.4994], ["O", 0.5163, 0.4343, 0.6531], ["O", 0.454, 0.8009, 0.949], ["B", 0.191, 0.9239, 0.842], ["O", 0.6286, 0.6549, 0.8825], ["O", 0.3657, 0.3627, 0.4652], ["B", 0.2989, 0.168, 0.694], ["O", 0.001, 0.5347, 0.563], ["La", 0.8972, 0.9921, 0.5411], ["La", 0.4573, 0.3818, 0.8114], ["La", 0.1294, 0.7825, 0.9178], ["O", 0.6728, 0.6776, 0.7598], ["B", 0.3536, 0.1243, 0.6196], ["La", 0.6572, 0.0469, 0.8936], ["O", 0.5468, 0.0862, 0.4909], ["La", 0.9446, 0.2209, 0.8488], ["O", 0.9828, 0.8085, 0.568], ["B", 0.7459, 0.7665, 0.7441], ["O", 0.1537, 0.1215, 0.9713], ["O", 0.4191, 0.7013, 0.8293], ["O", 0.0615, 0.0357, 0.488], ["O", 0.1881, 0.5012, 0.66], ["La", 0.531, 0.5976, 0.7106], ["La", 0.9162, 0.3551, 0.5409], ["La", 0.1057, 0.65, 0.6141], ["La", 0.3251, 0.8626, 0.5501], ["O", 0.2052, 0.2395, 0.6873], ["O", 0.7606, 0.3008, 0.5993], ["B", 0.1573, 0.887, 0.651], ["O", 0.9274, 0.649, 0.7909], ["O", 0.4413, 0.7975, 0.7296], ["La", 0.8332, 0.4473, 0.6622], ["B", 0.8846, 0.1988, 0.6893], ["O", 0.2024, 0.6032, 0.8913], ["B", 0.6699, 0.3291, 0.5714], ["O", 0.9305, 0.6221, 0.65], ["O", 0.31, 0.6524, 0.5796], ["O", 0.7795, 0.6684, 0.4898], ["O", 0.9504, 0.2656, 0.6615], ["O", 0.9683, 0.7912, 0.9604], ["La", 0.0135, 0.4784, 0.9291], ["La", 0.4278, 0.6328, 0.8975], ["La", 0.7051, 0.4193, 0.8895], ["O", 0.6172, 0.1286, 0.9705], ["La", 0.2759, 0.529, 0.5107], ["O", 0.754, 0.2215, 0.88], ["O", 0.2631, 0.1831, 0.6015], ["La", 0.6363, 0.6113, 0.5365], ["O", 0.8953, 0.8733, 0.4676], ["O", 0.0816, 0.5178, 0.4815], ["O", 0.971, 0.6999, 0.8817], ["O", 0.4802, 0.4262, 0.9016], ["O", 0.1592, 0.8057, 0.8398], ["O", 0.2542, 0.9718, 0.8093], ["La", 0.984, 0.6872, 0.5111], ["B", 0.406, 0.9085, 0.9362], ["La", 0.1032, 0.0501, 0.7502], ["O", 0.7006, 0.4098, 0.5409], ["O", 0.9399, 0.0435, 0.8026], ["O", 0.3857, 0.1644, 0.6607], ["O", 0.0866, 0.8519, 0.757], ["O", 0.7465, 0.1688, 0.4911], ["O", 0.4242, 0.0463, 0.6006], ["B", 0.4043, 0.6401, 0.6066], ["O", 0.519, 0.795, 0.5643], ["B", 0.5626, 0.5098, 0.624], ["O", 0.7723, 0.8597, 0.77], ["La", 0.0878, 0.572, 0.8329], ["La", 0.2829, 0.1409, 0.9029], ["B", 0.6589, 0.1003, 0.509], ["La", 0.3152, 0.3859, 0.6277], ["La", 0.9341, 0.8409, 0.8221], ["O", 0.24, 0.0434, 0.5279], ["O", 0.5634, 0.2703, 0.5742], ["O", 0.5891, 0.0581, 0.6867], ["O", 0.1588, 0.2715, 0.8619], ["La", 0.6176, 0.78, 0.8234], ["O", 0.2124, 0.7374, 0.4996], ["O", 0.7678, 0.868, 0.8654], ["O", 0.3279, 0.1111, 0.7293], ["La", 0.4513, 0.918, 0.6714], ["O", 0.4199, 0.2775, 0.9503], ["O", 0.1568, 0.9849, 0.8765], ["O", 0.2357, 0.4073, 0.8104], ["B", 0.1787, 0.3033, 0.821], ["O", 0.7451, 0.9401, 0.9475], ["O", 0.7676, 0.2248, 0.6944], ["O", 0.1247, 0.2428, 0.7888], ["O", 0.3887, 0.8835, 0.4716], ["La", 0.1607, 0.4132, 0.7322], ["O", 0.6084, 0.9976, 0.8183]]}, "structure_after_r2scan": {"lattice_angstrom": [[11.336, 0.0, 0.0], [0.0, 11.336, 0.0], [0.0, 0.0, 32.093]], "sites_fractional": [["Ga", 0.9876, 0.981, 0.4374], ["Ga", 0.2611, 0.2662, 0.4344], ["Ga", 0.9856, 0.467, 0.4374], ["Ga", 0.2716, 0.7847, 0.4473], ["Ga", 0.4827, 0.9911, 0.4464], ["Ga", 0.77, 0.2567, 0.4424], ["Ga", 0.4725, 0.4776, 0.4438], ["Ga", 0.7771, 0.7678, 0.4437], ["As", 0.1241, 0.3722, 0.3918], ["As", 0.378, 0.1216, 0.3972], ["As", 0.1311, 0.8727, 0.3973], ["As", 0.3686, 0.6272, 0.4009], ["As", 0.6242, 0.3735, 0.4024], ["As", 0.8753, 0.1223, 0.3961], ["As", 0.6256, 0.8756, 0.4033], ["As", 0.8796, 0.6242, 0.3979], ["Ga", 0.9978, 0.2448, 0.3513], ["Ga", 0.2504, 0.0013, 0.3528], ["Ga", 0.0024, 0.7471, 0.3532], ["Ga", 0.2512, 0.506, 0.3527], ["Ga", 0.5031, 0.2505, 0.3543], ["Ga", 0.7461, 0.9973, 0.3542], ["Ga", 0.5004, 0.7488, 0.356], ["Ga", 0.748, 0.5007, 0.355], ["As", 0.125, 0.125, 0.3091], ["As", 0.375, 0.375, 0.3091], ["As", 0.125, 0.625, 0.3091], ["As", 0.375, 0.875, 0.3091], ["As", 0.625, 0.125, 0.3091], ["As", 0.875, 0.375, 0.3091], ["As", 0.625, 0.625, 0.3091], ["As", 0.875, 0.875, 0.3091], ["Ga", 0.0, 0.0, 0.2649], ["Ga", 0.25, 0.25, 0.2649], ["Ga", 0.0, 0.5, 0.2649], ["Ga", 0.25, 0.75, 0.2649], ["Ga", 0.5, 0.0, 0.2649], ["Ga", 0.75, 0.25, 0.2649], ["Ga", 0.5, 0.5, 0.2649], ["Ga", 0.75, 0.75, 0.2649], ["As", 0.125, 0.375, 0.2208], ["As", 0.375, 0.125, 0.2208], ["As", 0.125, 0.875, 0.2208], ["As", 0.375, 0.625, 0.2208], ["As", 0.625, 0.375, 0.2208], ["As", 0.875, 0.125, 0.2208], ["As", 0.625, 0.875, 0.2208], ["As", 0.875, 0.625, 0.2208], ["Ga", 0.0, 0.25, 0.1766], ["Ga", 0.25, 0.0, 0.1766], ["Ga", 0.0, 0.75, 0.1766], ["Ga", 0.25, 0.5, 0.1766], ["Ga", 0.5, 0.25, 0.1766], ["Ga", 0.75, 0.0, 0.1766], ["Ga", 0.5, 0.75, 0.1766], ["Ga", 0.75, 0.5, 0.1766], ["As", 0.125, 0.125, 0.1325], ["As", 0.375, 0.375, 0.1325], ["As", 0.125, 0.625, 0.1325], ["As", 0.375, 0.875, 0.1325], ["As", 0.625, 0.125, 0.1325], ["As", 0.875, 0.375, 0.1325], ["As", 0.625, 0.625, 0.1325], ["As", 0.875, 0.875, 0.1325], ["Ga", 0.9916, 0.005, 0.0874], ["Ga", 0.2505, 0.2509, 0.0875], ["Ga", 0.0027, 0.4927, 0.0882], ["Ga", 0.2502, 0.7533, 0.0897], ["Ga", 0.4983, 0.0007, 0.089], ["Ga", 0.7513, 0.2532, 0.0843], ["Ga", 0.499, 0.5004, 0.0868], ["Ga", 0.7476, 0.7542, 0.0887], ["As", 0.1278, 0.3719, 0.041], ["As", 0.3733, 0.1209, 0.044], ["As", 0.1195, 0.8735, 0.0475], ["As", 0.3765, 0.6359, 0.0444], ["As", 0.6182, 0.378, 0.0384], ["As", 0.876, 0.1279, 0.0372], ["As", 0.6262, 0.8857, 0.0444], ["As", 0.8665, 0.6157, 0.0481], ["Ga", 0.0312, 0.2238, 0.9926], ["Ga", 0.2276, 0.0093, 0.0038], ["Ga", 0.0114, 0.7226, 0.0097], ["Ga", 0.2397, 0.524, 0.0025], ["Ga", 0.5026, 0.231, 0.997], ["Ga", 0.718, 0.0286, 0.9955], ["Ga", 0.5146, 0.7505, 0.0011], ["Ga", 0.7233, 0.5332, 0.998], ["La", 0.3732, 0.2179, 0.533], ["La", 0.766, 0.7549, 0.9248], ["La", 0.7735, 0.4782, 0.7748], ["O", 0.4008, 0.4472, 0.7378], ["La", 0.9726, 0.6997, 0.7227], ["O", 0.1453, 0.0106, 0.674], ["O", 0.6467, 0.5425, 0.6181], ["O", 0.6038, 0.8965, 0.6218], ["O", 0.8816, 0.3604, 0.4626], ["La", 0.5364, 0.2857, 0.7049], ["O", 0.1417, 0.6193, 0.7611], ["O", 0.9014, 0.1161, 0.7112], ["O", 0.8518, 0.0263, 0.6131], ["O", 0.1945, 0.202, 0.482], ["O", 0.4112, 0.692, 0.6423], ["O", 0.6749, 0.046, 0.5437], ["O", 0.2218, 0.8761, 0.6233], ["O", 0.3768, 0.2091, 0.8468], ["O", 0.9965, 0.2965, 0.9439], ["O", 0.5324, 0.2334, 0.7717], ["O", 0.474, 0.5622, 0.4925], ["B", 0.4008, 0.4003, 0.937], ["La", 0.7352, 0.1033, 0.7655], ["La", 0.0324, 0.1394, 0.6269], ["O", 0.0442, 0.8303, 0.6606], ["B", 0.6021, 0.8322, 0.585], ["O", 0.8061, 0.2798, 0.79], ["La", 0.824, 0.8231, 0.6324], ["O", 0.6237, 0.6502, 0.9788], ["O", 0.1173, 0.6176, 0.9813], ["La", 0.6553, 0.113, 0.6168], ["La", 0.2571, 0.7793, 0.7771], ["O", 0.9069, 0.4455, 0.8616], ["O", 0.2763, 0.3848, 0.5559], ["O", 0.2768, 0.9194, 0.9576], ["O", 0.7984, 0.5145, 0.9468], ["O", 0.4538, 0.5471, 0.5902], ["O", 0.9806, 0.1861, 0.5594], ["O", 0.7087, 0.7864, 0.572], ["O", 0.3295, 0.4855, 0.9548], ["O", 0.7643, 0.7762, 0.7029], ["O", 0.6117, 0.4704, 0.8219], ["O", 0.424, 0.9973, 0.9127], ["O", 0.6601, 0.4687, 0.7123], ["O", 0.9374, 0.4857, 0.7246], ["La", 0.4107, 0.0795, 0.7951], ["B", 0.1583, 0.0947, 0.4979], ["O", 0.4859, 0.4323, 0.6499], ["O", 0.4561, 0.8123, 0.9491], ["B", 0.1633, 0.9375, 0.8434], ["O", 0.6041, 0.6588, 0.8836], ["O", 0.3605, 0.3665, 0.4647], ["B", 0.2712, 0.1753, 0.6935], ["O", 0.9941, 0.5486, 0.5641], ["La", 0.8863, 0.008, 0.5385], ["La", 0.4319, 0.3881, 0.8102], ["La", 0.1042, 0.7928, 0.918], ["O", 0.6407, 0.6945, 0.756], ["B", 0.3338, 0.1308, 0.6185], ["La", 0.6341, 0.0548, 0.8948], ["O", 0.535, 0.0931, 0.4895], ["La", 0.9178, 0.2322, 0.8477], ["O", 0.9744, 0.8233, 0.5658], ["B", 0.716, 0.7832, 0.7417], ["O", 0.1488, 0.1229, 0.9742], ["O", 0.3932, 0.7219, 0.8314], ["O", 0.0547, 0.0398, 0.4864], ["O", 0.1639, 0.5133, 0.6606], ["La", 0.4994, 0.6049, 0.7085], ["La", 0.9197, 0.3708, 0.5366], ["La", 0.0889, 0.664, 0.6153], ["La", 0.3104, 0.8685, 0.55], ["O", 0.1875, 0.2578, 0.6852], ["O", 0.7555, 0.3051, 0.5969], ["B", 0.1389, 0.9049, 0.6531], ["O", 0.8933, 0.6611, 0.7908], ["O", 0.406, 0.8103, 0.7278], ["La", 0.811, 0.4574, 0.6598], ["B", 0.8589, 0.2124, 0.6904], ["O", 0.1736, 0.6142, 0.8917], ["B", 0.6704, 0.3345, 0.5674], ["O", 0.9072, 0.6367, 0.6494], ["O", 0.2884, 0.662, 0.5793], ["O", 0.7709, 0.6746, 0.4903], ["O", 0.9323, 0.2784, 0.6648], ["O", 0.948, 0.7847, 0.9629], ["La", 0.9977, 0.4846, 0.931], ["La", 0.4057, 0.6416, 0.8981], ["La", 0.6847, 0.4344, 0.8873], ["O", 0.6102, 0.1349, 0.9726], ["La", 0.2666, 0.5327, 0.5104], ["O", 0.7298, 0.231, 0.881], ["O", 0.243, 0.1887, 0.6006], ["La", 0.6273, 0.6124, 0.5369], ["O", 0.8881, 0.8773, 0.4663], ["O", 0.0643, 0.5126, 0.4844], ["O", 0.9419, 0.7144, 0.8812], ["O", 0.4622, 0.4337, 0.9017], ["O", 0.1284, 0.8203, 0.8403], ["O", 0.2223, 0.987, 0.8101], ["La", 0.9778, 0.6982, 0.5105], ["B", 0.3894, 0.9139, 0.9403], ["La", 0.0739, 0.063, 0.7503], ["O", 0.7043, 0.4151, 0.5373], ["O", 0.91, 0.0559, 0.8039], ["O", 0.3576, 0.1547, 0.6614], ["O", 0.0565, 0.8652, 0.7575], ["O", 0.7399, 0.1625, 0.4888], ["O", 0.4131, 0.064, 0.5977], ["B", 0.3852, 0.6444, 0.6049], ["O", 0.5018, 0.8016, 0.5639], ["B", 0.536, 0.5042, 0.6203], ["O", 0.7433, 0.8738, 0.7688], ["La", 0.0548, 0.5842, 0.8333], ["La", 0.2583, 0.1569, 0.9036], ["B", 0.6476, 0.1013, 0.5072], ["La", 0.2836, 0.3931, 0.6271], ["La", 0.9051, 0.8531, 0.8217], ["O", 0.2313, 0.0472, 0.5271], ["O", 0.5618, 0.2778, 0.5686], ["O", 0.569, 0.071, 0.6847], ["O", 0.1333, 0.2805, 0.861], ["La", 0.5936, 0.7844, 0.8228], ["O", 0.2022, 0.7396, 0.4978], ["O", 0.7387, 0.8756, 0.8658], ["O", 0.2939, 0.1252, 0.7308], ["La", 0.4331, 0.9248, 0.6689], ["O", 0.4072, 0.286, 0.952], ["O", 0.1375, 0.9953, 0.8795], ["O", 0.2101, 0.418, 0.8101], ["B", 0.1502, 0.3156, 0.8203], ["O", 0.7396, 0.9518, 0.9467], ["O", 0.7421, 0.2427, 0.6927], ["O", 0.0909, 0.2591, 0.7882], ["O", 0.3799, 0.8871, 0.4711], ["La", 0.1353, 0.4263, 0.7318], ["O", 0.5743, 0.0, 0.8203]]}, "definitions": "The barrier for holes is the channel's valence edge less the insulator's, and that for electrons is the insulator's conduction edge less the channel's. By our own rule, the glass's valence edge passes over one filled level for every 20 anions, which in oxides usually puts it 0.2 to 0.7 eV under the highest, and with nitrogen can put it further. Its conduction edge passes over up to as many empty levels that are spread over fewer than ten atoms.", "run_times": ["r²SCAN and HSE06 on the channel's crystal in our DFT code (8 atoms): 46 s on 16 vCPUs (Intel Xeon).", "melt, quench and vibrations of the glass with PET-MAD, 6 runs (100 atoms): 1,218 to 2,133 s each on 4 vCPUs (AMD EPYC, Intel Xeon).", "r²SCAN relaxation of the glass in our DFT code, 6 runs (100 atoms): 133 to 934 s each on 16 vCPUs (AMD EPYC, Intel Xeon).", "levels of the glass in our DFT code, once with HSE06 and twice with dielectric-dependent PBE0, 6 runs (100 atoms): 219 to 405 s each on 16 vCPUs (AMD EPYC, Intel Xeon).", "melt and quench of the insulator on the channel with PET-MAD, 10 runs (225 atoms): 486 to 1,730 s each on 16 vCPUs (AMD EPYC, Intel Xeon).", "r²SCAN relaxation of the stack in our DFT code, 10 runs (225 atoms): 354 to 551 s each on 16 vCPUs (AMD EPYC)."]}